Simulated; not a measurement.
{"material": "amorphous AlN", "defect": "Se in place of Al", "method": "These results are calculated by density functional theory, in the hybrid HSE06 unless a key names another functional. The film is modelled by 6 periodic cells, with no surface, which were chosen from 12 for a low energy and a wide gap. First the learned potential PET-MAD-S 1.6 quenched them from the melt at about 100 K/ps, with springs to keep hot anions from pairing. r²SCAN then aged each by keeping whichever of over 100 local disturbances lowered it, and r²SCAN+rVV10 relaxed it to zero stress. Plain r²SCAN then relaxed its atoms once more. Each site is a random Al atom of a cell. The film only relaxes about the defect, and isn't melted or annealed with it, so an impurity that was there during growth may be bonded otherwise. Our plane-wave PAW DFT code relaxed each charge at fixed volume and spin, first in r²SCAN (500 eV) from distorted starts and from the neighbouring charges' structures, and then in HSE06 (450 eV) from the best of those, at the k-point (¼, ¼, ¼), with Γ too for the band edges. Spin–orbit coupling and zero-point motion are left out. Charged cells have Kumagai and Oba's correction, and vertical levels that of Gake et al., both in our own code, with the film's dielectric constants from perturbation theory in r²SCAN, at Γ in one to three of its cells.", "known_error": "In our tests, mostly on vacancies, H and main-group guests in oxides and nitrides, a site's thermodynamic level in HSE06 moved by 0.05 eV in VASP at the same structures (root mean square), by 0.2 in a cell four times as large, and by 0.2 with 60% more starts, which moved a mean of six sites by 0.1. Most hardly moved, and a few by 1 eV or more. Those starts moved HSE06's vertical levels by 0.4 eV, and formation energies in both HSE06 and r²SCAN by 0.2, apart from two sites in Si₃N₄. Where we compared them, HSE06's gaps of such cells lay from about 1.5 eV under measured ones (SiO₂ and AlN) to about 1 over (Nb₂O₅), so whether a level near an edge is in a real film's gap isn't settled.", "check_against_measurements": "We found no measured level of an identified defect in an amorphous nitride. In HSE06, eleven vertical levels in amorphous oxides were 0.9 eV from measured absorption, photoemission and detrapping energies (root mean square), which misses our bar of 0.6, though an absorption also has the attraction that these leave out. The error in a change was 1.2 eV, against 2.1 for predicting none. HSE06's thermodynamic levels in two silicate glasses failed against redox potentials in melts: under 80% of pairs were in order, and changes were worse than predicting none. A melt compensates each charge and these cells don't, and the errors follow the defect's charge, by about 1 eV for each unit.", "definitions": "A level is the Fermi level at which two relaxed charges are equal in energy, whatever barrier lies between them. A vertical level keeps the atoms of its first charge, and has no attraction between electron and hole. Each method's edges are its own highest filled and lowest empty levels of the same cell with nothing added. They can be tail states, and they and the film's own traps can lie on the miscoordinated atoms that a fast quench leaves. U is the level at which a charge gains an electron less that at which it loses one. It is given only at sites where every carrier is on or beside the defect, and the spin on the Se changes in both steps with no bond between anions made or broken, so its mean needn't be the difference of the mean levels. A carrier counts as spread if under about half of it lies in a sphere of 15 atoms' volume. So small a cell can't hold a shallow, hydrogen-like state. A state with no unpaired electron is spin-restricted. Each method has its own state of each charge, which is the lowest that it found, except that one with a spread carrier has to be 0.7 eV lower to count, and one with a carrier trapped elsewhere 0.5 eV. Charges that weren't tried can be lower, as the film itself can trap further carriers. A bond is any contact within 0.45 Å of the covalent radii's sum that no third atom bridges at over 80°. Formation energies have the Fermi level at the method's own valence edge, and exchange atoms with trigonal Se and fcc Al. They leave out what the glass itself gained, where undoing the defect shows a gain. If the Se held all the change, its formal valence would be the charge plus 3. An atom's spin or share is that in its Voronoi cell.", "charges_tried": ["+3", "+2", "+1", "0"], "site": "3 of 6", "place_angstrom": [7.0, 4.4, 2.62], "bonds_of_the_Al_that_was_there_in_r2scan": "N at 1.82, N at 1.85, N at 1.92, N at 1.94 Å", "the_host_cells_atoms_by_number_of_bonds_in_r2scan": {"Al": {"4": 52, "5": 2}, "N": {"3": 3, "4": 48, "5": 3}}, "structure_before_relaxing_made_from_the_r2scan_host": {"lattice_angstrom": [[10.705, 0.008, -0.05], [0.007, 10.596, -0.036], [-0.052, -0.034, 10.426]], "positions_angstrom": {"Al1": [0.18, 5.6, 6.19], "Al2": [9.74, 8.95, 0.03], "Al3": [0.81, 7.41, 4.49], "Al4": [8.64, 6.79, 5.51], "Al5": [7.85, 10.58, 8.71], "Al6": [9.98, 5.23, 3.28], "Al7": [3.62, 3.82, 0.92], "Al8": [1.84, 9.58, 0.05], "Al9": [10.07, 8.92, 7.12], "Al10": [5.59, 8.86, 8.34], "Al11": [6.46, 2.64, 7.84], "Al12": [5.96, 7.33, 3.9], "Al13": [3.19, 8.7, 2.7], "Al14": [0.47, 6.68, 9.17], "Al15": [4.3, 9.15, 5.43], "Al16": [2.91, 1.41, 4.51], "Al17": [7.41, 5.04, 7.98], "Al18": [2.12, 4.31, 3.84], "Al19": [-0.01, 2.29, 3.28], "Al20": [10.33, 1.39, 9.77], "Al21": [5.8, 7.03, 6.64], "Al22": [6.03, 1.78, 0.34], "Al23": [1.86, 9.56, 5.66], "Al24": [9.73, 3.55, 8.34], "Al25": [4.44, 5.4, 8.62], "Al26": [6.27, 4.8, 10.29], "Al27": [8.94, 8.24, 2.96], "Al28": [2.64, 1.92, 9.81], "Al29": [7.32, 9.58, 5.58], "Al30": [3.19, 8.3, 8.06], "Al31": [1.85, 4.06, 8.41], "Al32": [8.57, 0.94, 3.85], "Al33": [0.53, 4.23, 0.77], "Al34": [9.81, 0.95, 6.47], "Al35": [3.13, 6.24, 6.01], "Al36": [1.28, 0.94, 7.89], "Al37": [5.68, 10.45, 3.06], "Al38": [5.76, 1.91, 4.73], "Al39": [8.4, 3.54, 5.39], "Al40": [3.64, 7.24, 0.07], "Al41": [3.62, 3.23, 6.63], "Al42": [4.62, 9.96, 0.2], "Al43": [8.93, 6.2, 0.75], "Al44": [4.25, 5.97, 2.02], "Al45": [0.58, 10.03, 2.76], "Al46": [4.13, 0.78, 7.37], "Al47": [8.62, 3.26, 1.11], "Al48": [0.91, 7.22, 1.64], "Al49": [5.06, 4.71, 4.13], "Al50": [3.23, 1.11, 2.06], "Al51": [6.83, 8.67, 0.51], "Al52": [8.11, 7.39, 8.66], "Al53": [8.48, 0.32, 1.46], "N54": [9.85, 3.17, 10.23], "N55": [0.58, 10.27, 6.71], "N56": [6.72, 3.4, 0.99], "N57": [0.59, 3.99, 2.74], "N58": [9.0, 1.91, 2.27], "N59": [4.45, 5.41, 0.15], "N60": [7.79, 5.81, 9.69], "N61": [6.46, 10.6, 1.27], "N62": [7.19, 8.9, 9.14], "N63": [4.9, 6.19, 5.27], "N64": [6.61, 1.32, 9.07], "N65": [4.46, 1.24, 3.45], "N66": [10.4, 7.02, 3.04], "N67": [0.54, 9.0, 1.15], "N68": [2.75, 3.11, 5.08], "N69": [5.2, 2.13, 6.54], "N70": [2.11, 7.81, 9.44], "N71": [4.82, 8.82, 3.64], "N72": [5.82, 8.92, 6.45], "N73": [8.43, 8.01, 1.15], "N74": [1.66, 8.97, 3.89], "N75": [5.11, 8.23, 0.43], "N76": [7.69, 7.96, 4.39], "N77": [6.9, 0.4, 4.43], "N78": [9.37, 5.09, 5.05], "N79": [5.91, 5.89, 2.78], "N80": [3.18, 10.01, 1.32], "N81": [4.1, 2.0, 0.57], "N82": [2.02, 3.67, 10.25], "N83": [10.42, 1.91, 7.93], "N84": [4.74, 7.16, 8.19], "N85": [9.12, 0.07, 10.19], "N86": [3.3, 0.11, 5.81], "N87": [2.81, 7.11, 1.82], "N88": [0.28, 5.02, 7.99], "N89": [6.64, 3.56, 4.31], "N90": [1.51, 1.14, 3.07], "N91": [8.14, 3.51, 7.27], "N92": [2.87, 8.1, 6.28], "N93": [10.35, 7.49, 5.97], "N94": [7.57, 6.6, 7.03], "N95": [9.39, 10.05, 2.99], "N96": [3.17, 4.89, 7.42], "N97": [8.66, 4.9, 2.04], "N98": [3.66, 4.38, 2.74], "N99": [1.35, 0.59, 9.76], "N100": [5.85, 4.27, 8.54], "N101": [9.58, 2.03, 4.94], "N102": [4.12, 9.98, 8.68], "N103": [2.76, 2.12, 7.95], "N104": [9.89, 8.01, 8.79], "N105": [0.11, 6.04, 0.43], "N106": [8.57, 10.18, 6.89], "N107": [1.65, 5.79, 4.98], "Se108": [7.0, 4.4, 2.62]}}, "gap_in_hse06_ev": 3.42, "gap_in_r2scan_ev": 2.65, "levels": [{"charges": "+3/+2", "above_valence_edge_in_hse06_ev": 0.26, "below_conduction_edge_in_hse06_ev": 3.17, "above_valence_edge_in_r2scan_ev": -0.5, "notes_on_hse06": ["Here the spin changes on the atoms beside the Se, and hardly on the Se itself."]}, {"charges": "+2/+1", "above_valence_edge_in_hse06_ev": 0.72, "below_conduction_edge_in_hse06_ev": 2.7, "above_valence_edge_in_r2scan_ev": 0.14, "notes_on_hse06": ["Here the spin changes on the atoms beside the Se, and hardly on the Se itself."]}, {"charges": "+1/0", "above_valence_edge_in_hse06_ev": 1.43, "below_conduction_edge_in_hse06_ev": 1.99, "above_valence_edge_in_r2scan_ev": 0.72}], "vertical_levels": [{"from_charge": "+3", "to_charge": "+2", "above_valence_edge_in_hse06_ev": 2.37, "below_conduction_edge_in_hse06_ev": 1.05}, {"from_charge": "+2", "to_charge": "+1", "above_valence_edge_in_hse06_ev": 1.58, "below_conduction_edge_in_hse06_ev": 1.85}, {"from_charge": "+1", "to_charge": "0", "above_valence_edge_in_hse06_ev": 3.7, "below_conduction_edge_in_hse06_ev": -0.27, "notes_on_hse06": ["Here it lies within the conduction band."]}, {"from_charge": "0", "to_charge": "+1", "above_valence_edge_in_hse06_ev": 0.14, "below_conduction_edge_in_hse06_ev": 3.29}], "states_in_hse06": [{"charge": "+3", "unpaired_electrons": 0, "lowest_of_the_charges_tried_at_fermi_levels": "below 0.26 eV", "formation_energy_in_r2scan_ev": 6.62, "correction_included_in_hse06_ev": 2.03, "bonds_of_the_added_Se": "N at 1.73, N at 1.75, N at 1.78, N at 1.84 Å", "other_minima": [{"uncorrected_energy_over_this_in_hse06_ev": 0.32, "unpaired_electrons": 2, "carriers": "some trapped elsewhere in the film"}], "unpaired_electrons_tried_in_either_method": [0, 2], "starts": {"HSE06": 2, "r²SCAN": 13}, "largest_force_ev_per_angstrom": 0.016, "relaxed_positions_of_atoms_that_moved_over_0.15_angstrom": {"Al39": [8.78, 3.49, 5.62], "Al49": [4.63, 4.39, 4.26], "N63": [4.9, 6.1, 5.14], "N68": [3.17, 3.28, 4.95], "N79": [6.05, 5.99, 2.48], "N89": [6.44, 3.63, 4.1], "N97": [8.54, 4.86, 2.18], "Se108": [6.86, 4.46, 2.61]}}, {"charge": "+2", "unpaired_electrons": 1, "carriers": "on or beside the defect", "lowest_of_the_charges_tried_at_fermi_levels": "above 0.26 eV and below 0.72 eV", "formation_energy_in_r2scan_ev": 6.11, "correction_included_in_hse06_ev": 1.0, "bonds_of_the_added_Se": "N at 1.77, N at 1.79, N at 1.89, Al at 2.85 Å", "atoms_with_most_spin": [{"atom": "N89", "spin": 0.72, "from_the_added_atom_angstrom": 2.5, "bonds": "Al at 1.90, Al at 1.98, Al at 2.06 Å"}], "other_minima": [{"uncorrected_energy_over_this_in_hse06_ev": 0.23, "unpaired_electrons": 1}], "unpaired_electrons_tried_in_either_method": [1], "starts": {"HSE06": 2, "r²SCAN": 18}, "largest_force_ev_per_angstrom": 0.041, "relaxed_positions_of_atoms_that_moved_over_0.15_angstrom": {"Al26": [6.23, 4.97, 10.24], "Al38": [5.75, 1.71, 4.88], "Al49": [4.75, 4.31, 4.37], "N56": [6.71, 3.56, 0.98], "N63": [4.91, 6.1, 5.12], "N64": [6.72, 1.41, 9.22], "N68": [3.19, 3.27, 5.0], "N69": [5.24, 2.03, 6.68], "N79": [6.11, 6.12, 2.37], "N89": [6.49, 3.45, 4.77], "Se108": [6.94, 4.57, 2.56]}}, {"charge": "+1", "unpaired_electrons": 0, "carriers": "on or beside the defect", "lowest_of_the_charges_tried_at_fermi_levels": "above 0.72 eV and below 1.43 eV", "formation_energy_in_r2scan_ev": 6.26, "correction_included_in_hse06_ev": 0.3, "bonds_of_the_added_Se": "N at 1.77, N at 1.85, N at 1.92 Å", "other_minima": [{"uncorrected_energy_over_this_in_hse06_ev": 0.59, "unpaired_electrons": 2}], "unpaired_electrons_tried_in_either_method": [0, 2], "starts": {"HSE06": 3, "r²SCAN": 22}, "largest_force_ev_per_angstrom": 0.042, "relaxed_positions_of_atoms_that_moved_over_0.15_angstrom": {"Al16": [3.04, 1.49, 4.54], "Al22": [5.96, 1.62, 0.13], "Al26": [6.3, 4.64, 10.14], "Al44": [4.36, 6.06, 1.98], "Al46": [4.38, 0.79, 7.51], "Al49": [4.7, 4.44, 4.36], "N56": [6.93, 3.1, 0.37], "N64": [6.25, 1.06, 8.75], "N68": [3.16, 3.32, 4.98], "N75": [5.07, 8.1, 0.57], "N79": [6.09, 6.12, 2.67], "N89": [6.64, 3.69, 4.4], "N97": [8.5, 4.84, 2.12], "N100": [5.82, 4.29, 8.35], "Se108": [6.77, 4.49, 2.66]}}, {"charge": "0", "unpaired_electrons": 1, "carriers": "on or beside the defect", "lowest_of_the_charges_tried_at_fermi_levels": "above 1.43 eV", "formation_energy_in_r2scan_ev": 6.97, "bonds_of_the_added_Se": "N at 1.83, N at 1.84, Al at 2.77 Å", "atoms_with_most_spin": [{"atom": "N89", "spin": 0.43, "from_the_added_atom_angstrom": 2.5, "bonds": "Al at 1.86, Al at 1.94, Al at 2.00 Å"}, {"atom": "Se108", "spin": 0.28}, {"atom": "N79", "spin": 0.11, "from_the_added_atom_angstrom": 1.8, "bonds": "Se at 1.83, Al at 1.84, Al at 1.86 Å"}], "unpaired_electrons_tried_in_either_method": [1], "starts": {"HSE06": 1, "r²SCAN": 26}, "largest_force_ev_per_angstrom": 0.016, "relaxed_positions_of_atoms_that_moved_over_0.15_angstrom": {"Al10": [5.53, 8.74, 8.48], "Al38": [5.78, 1.77, 4.84], "Al47": [8.48, 3.29, 1.18], "Al49": [4.84, 4.29, 4.3], "N56": [6.71, 3.33, 0.79], "N63": [4.92, 6.14, 5.1], "N64": [6.53, 1.19, 9.03], "N68": [3.21, 3.29, 4.98], "N75": [5.09, 8.32, 0.12], "N79": [6.06, 6.47, 2.33], "N84": [4.67, 7.11, 8.06], "N89": [6.55, 3.46, 4.7], "Se108": [7.16, 5.24, 3.11]}}]}